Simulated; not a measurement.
{"formula": "La3Rh4Si4", "space_group": "Immm", "property": "orbital make-up of the electronic states", "method": {"name": "r²SCAN, with Löwdin's projections of the states", "program": "our DFT code", "known_error": "In our tests on 61 crystals, our DFT code and VASP agreed within 0.05 eV on a centre and 1 point on a share nine times in ten, but another choice of orbitals often changes a share by 10 to 60% of itself, and typically moves a centre by 0.1 eV, or by 0.3 for an early metal's d and 0.7 for a metal's p."}, "notes": ["Our DFT code projects the states on free atoms' orbitals, made orthogonal by Löwdin's method, and our own script averages over energy, so counts and shares are approximate.", "A shell's centre is the mean energy of the middle 80% of its filled states, over all its element's atoms, and its marks are the means around their 10% and 90% points. Its count includes its share of the bonds, so a formally empty shell has one too.", "Energies are from the Fermi level, and states are counted down to −12 eV, or −17 for La 5d and Si 3p. A shell may have gaps between its marks, so its centre is a mean and needn't be a level. Weight in a distant band can pull a mark far out, and the centre too.", "Densities of states are of both spins, and are converged to about 5%, except beside narrow peaks and in dips. Those at the Fermi level are averaged over about 0.1 eV, so beside a steep edge they take in its tail.", "The rest of the states lies in shells that aren't named, such as most elements' outer s, or in no orbital, as between the atoms. Most metals' empty p shells aren't projected on, so their neighbours' counts and shares take in part of that weight.", "The d shell of La is wide enough to take in part of the neighbours' states, so its weight in the filled states and at the Fermi level can be too high.", "The f shell of La is empty in the free atom, so its count is mixed in from other states, and its weight in the filled states and at the Fermi level depends much on the projection."], "values": {"filled_shells": {"La 5d": {"electrons_per_atom": 2.1, "centre_eV": -2.7, "lower_mark_eV": -7.3, "upper_mark_eV": -0.5}, "La 4f": {"electrons_per_atom": 0.2, "centre_eV": -1.88, "lower_mark_eV": -4.7, "upper_mark_eV": -0.3}, "Rh 4d": {"electrons_per_atom": 8.4, "centre_eV": -2.9, "lower_mark_eV": -4.8, "upper_mark_eV": -1.4}, "Si 3p": {"electrons_per_atom": 2.8, "centre_eV": -3.21, "lower_mark_eV": -5.9, "upper_mark_eV": -0.7}}, "states_at_the_fermi_level_per_eV_per_atom": 0.49, "mean_states_per_eV_per_atom_in_ranges_from_the_fermi_level": {"−1.5 to 0 eV": 0.55, "−0.3 to 0 eV": 0.42, "0 to 0.3 eV": 0.61, "0 to 1.5 eV": 0.62}, "shares_at_the_fermi_level_percent": {"Si 3p": 29, "Rh 4d": 29, "La 5d": 28, "La 4f": 4, "the rest": 9}, "states_at_the_fermi_level_per_eV_per_atom_of_its_element": {"La 5d": 0.5, "La 4f": 0.078, "Rh 4d": 0.39, "Si 3p": 0.39}}, "structure": {"cell": {"a": 4.147, "b": 4.194, "c": 24.775}, "sites": [["La", "2a", 0, 0, 0], ["La", "4j", 0.5, 0, 0.1442], ["Rh", "4i", 0, 0, 0.2494], ["Rh", "4j", 0.5, 0, 0.399], ["Si", "4i", 0, 0, 0.4515], ["Si", "4j", 0.5, 0, 0.2996]], "relaxed_in": "r²SCAN", "starting_structure": "a calculated one, made by putting other elements into a structure from the Materials Project or the Crystallography Open Database and relaxing it with the learned potential PET-OMat"}, "ground_state": {"method": "r²SCAN", "program": "our DFT code", "energy_above_hull_meV_per_atom": 12, "magnetic_order": "none"}, "notes_on_the_results": {"notes": ["Within 1.5 eV of the Fermi level the density of states, per eV and atom and averaged over about 0.1 eV, is highest (0.80) at +0.60 eV. It stays above half of that from −0.18 to +1.33 eV. Within 1.5 eV of the Fermi level it is lowest (0.32) at +1.45 eV."]}, "run_times": {"this_property": ["Our DFT code, r²SCAN single point with density of states (11 atoms, 9×9×9 k-mesh, 16×16×16 k-mesh for the density of states): 60 s on 16 vCPUs (AMD EPYC)."]}}